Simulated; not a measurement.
{"formula": "YCo2Sb2", "space_group": "I4/mmm", "property": "Mössbauer parameters", "of": {"nucleus": "121Sb"}, "method": {"name": "r²SCAN", "program": "dft", "known_error": "In our tests its isomer shifts missed 16 measured ones by 0.5 mm/s on average, and its quadrupole couplings missed 83 measured ones of various elements, three of them Sb's, by 10% in the median."}, "notes": ["The parameters are for atoms at rest. Velocities are for the γ ray of 37.13 keV. The coupling is eQVzz, for the ground level's tabulated quadrupole moment Q of −543 mb (Stone, IAEA, INDC(NDS)-0833, 2021).", "The hyperfine field rests on the calculated magnetic order, leaves out its orbital and dipolar parts, and isn't given as a value. At Sb in Pd₂MnSb it was 15% too large (Phys. Rev. C 13, OSTI 7362589).", "The isomer shift is against InSb, from the density at the nucleus by a straight line that is fitted to the measured shifts of 16 sites. In our tests that line put InSb itself at +0.47 mm/s, and not at zero. How well it ranks similar crystals hasn't been tested.", "Spin–orbit coupling is left out, which can move the gradients at and beside Sb. In our tests it moved some heavy elements' by next to nothing, and Bi's in Bi₂Se₃ by over half.", "The gradients are those of the magnetic state, whose order, uneven filling of the orbitals or slight distortion can give a site a gradient or an asymmetry that the structure's symmetry forbids.", "The remaining notes are on the crystal's structure and ground state.", "r²SCAN puts the magnetic metals Cr, Fe and Co too low in energy beside many of their compounds, so one that has been made can seem unstable, most of all where that element is among its competing phases.", "r²SCAN can give a metal moments that are too large, or that the real one lacks, and can choose the wrong order."], "caution": "The crystal's structure or ground state is in some doubt; see the notes after the results.", "structure": {"cell": {"a": 4.254, "c": 10.653}, "sites": [["Y", "2a", 0, 0, 0], ["Co", "4d", 0, 0.5, 0.25], ["Sb", "4e", 0, 0, 0.366]], "relaxed_in": "r²SCAN", "starting_structure": "a guess, made by putting other elements into a known structure and scaling its cell"}, "values": {"sites": {"Sb": {"isomer_shift_mm_per_s": 2.1, "quadrupole_coupling_mm_per_s": -8.02, "Vzz_1e21_V_per_m2": 18.3, "asymmetry": 0, "Vzz_axis": "along c", "contact_hyperfine_field_T": null}}}, "ground_state": {"method": "r²SCAN", "program": "dft", "energy_above_hull_meV_per_atom": 239, "magnetic_order": "ferromagnetic", "kind_of_order_is_decided_in_this_method": false}, "notes_on_the_results": {"notes": ["At Sb the calculation gives a contact hyperfine field of +11.1 T, counted as positive along the crystal's net spin moment.", "By Löwdin's projections, Sb's valence shell holds 1.53 s and 3.69 p electrons, of which the p orbital along the axis of Vzz holds 1.10 electrons, and the two across it 1.30 each on average. These counts move charge from anions to cations, so they compare only between sites with like neighbours, and to about 0.03 electron. In our tests such counts followed large changes of a gradient, but not always those of about 10%. In a few test crystals an s electron was worth about −19 mm/s of shift, and a p electron +1.", "The remaining notes are on the crystal's structure and ground state.", "The magnetic order is undecided, since the lowest states are too close to rank with confidence."]}, "run_times": {"this_property": ["r²SCAN single point with electric field gradients (5 atoms, 4,000 k-points, spin-polarised): 38 s on 16 vCPUs (AMD EPYC).", "r²SCAN single point with electric field gradients (5 atoms, 1,944 k-points, spin-polarised): 54 s on 4 vCPUs (AMD EPYC).", "r²SCAN single point (5 atoms, 864 k-points, spin-polarised): 35 s on 4 vCPUs (AMD EPYC).", "Together these used 16 vCPU-minutes."]}}